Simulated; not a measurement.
{"formula": "NaGa4", "space_group": "I4/mmm", "property": "relaxed structure and formation energy", "method": {"name": "r²SCAN", "program": "dft", "known_error": "On alloys and other crystals with few anions or none in our tests, it missed measured formation enthalpies by 0.05 eV per atom and volumes by 1.5% on average. Its competing phases and elements may have used one too. Put on one zero, their energies agreed within 0.13 meV per atom in nine of ten, but about one magnetic run in fifty ended in another state."}, "notes": ["A learned potential took the relaxation's first steps, and DFT finished it. No distortion of lower symmetry was looked for, except any that an order of spins or orbitals brings, so the crystal may be unstable against one.", "The hull is built from a list of measured and predicted phases of these elements, in the same method. Most of those were relaxed by a learned potential and then loosely by DFT, which in a few left the potential's cell as it was.", "The states at the Fermi level are averaged over about 0.1 eV.", "A label such as Ga1 counts that element's sites, in the structure's order.", "The formation energy is relative to bcc Na and α-Ga.", "Our list of phases has no other structure of this formula, so none was compared."], "values": {"formation_energy_eV_per_atom": -0.184, "energy_above_hull_meV_per_atom": 0, "cohesive_energy_eV_per_atom": 2.67, "band_gap_eV": 0.0, "states_at_fermi_level_per_eV_per_atom": 0.18, "unenhanced_sommerfeld_coefficient_mJ_per_K2_per_mol_of_atoms": 0.42, "density_g_per_cm3": 5.12, "volume_Å3_per_atom": 19.6, "magnetic_order": "none", "dimensions_of_bonding": 3, "is_polar": false, "nearest_neighbours_Å": {"Ga–Ga": 2.47, "Na–Ga": 3.21}, "neighbours": {"Na": "16 Ga (8 at 3.21 and 8 at 3.49 Å)", "Ga1": "8 Ga (4 at 2.61 and 4 at 2.96 Å) and 4 Na at 3.49 Å [distorted cuboctahedron]", "Ga2": "5 Ga (1 at 2.47 and 4 at 2.61 Å) and 4 Na at 3.21 Å"}, "lowest_mixture_of_other_formulas": [{"formula": "Na2Ga7", "space_group": "Cm", "share_of_atoms": 0.9, "formation_energy_eV_per_atom": -0.168, "structure_is_by_analogy": true}, {"formula": "Ga", "share_of_atoms": 0.1}], "energy_above_that_mixture_meV_per_atom": -33}, "measured": ["Measured at an unlisted temperature: a = 4.230 Å and c = 11.272 Å (Zeitschrift für Naturforschung B 37, 119, 1982; COD 7221112). The relaxed volume is 2.8% smaller. In the measured cell, the relaxed fractional coordinates put every atom within 0.01 Å of its measured place.", "Measured: volume 19.96 Å³/atom (diffraction)."], "structure": {"cell": {"a": 4.193, "c": 11.146}, "sites": [["Na", "2a", 0, 0, 0], ["Ga", "4d", 0, 0.5, 0.25], ["Ga", "4e", 0, 0, 0.3892]], "relaxed_in": "r²SCAN", "before_relaxation": {"source": "a measured one from the Crystallography Open Database", "space_group": "I4/mmm", "cell": {"a": 4.23, "c": 11.272}, "sites": [["Na", "2a", 0, 0, 0], ["Ga", "4d", 0, 0.5, 0.25], ["Ga", "4e", 0, 0, 0.3888]]}}, "notes_on_the_results": {"notes": ["The relaxed crystal is itself among the listed phases, one from the Materials Project, and the Materials Project or the COD lists a sample in its space group.", "No moments survive from a start with parallel spins."]}, "run_times": {"relaxation_and_ground_state": ["r²SCAN single point, 4 runs (5 atoms): from 5 s (100 k-points, spin-polarised) to 8 s (400 k-points, spin-polarised, light settings) on 4 vCPUs (AMD EPYC), summing to 26 s.", "r²SCAN relaxation, 2 runs (5 atoms): 9 s (400 k-points, 6 steps) and 9 s (864 k-points, 4 steps) on 4 vCPUs (AMD EPYC).", "r²SCAN single point with band energies (5 atoms, 512 k-points, bands at 187 k-points): 14 s on 4 vCPUs (AMD EPYC).", "Together these used 3.9 vCPU-minutes."]}}